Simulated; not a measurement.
{"material": "amorphous SiO₂/largely crystalline HfO₂ with an oxide layer of 75% Ge and 25% Ce", "family": "dipole layers between amorphous silica and largely crystalline hafnia", "design": {"dopant": "Ge", "codopant": "Ce", "share": 25}, "added_cations_1e14_per_cm2": {"Ce": 1.81, "Ge": 5.44}, "method": "Learned potentials made this structure. NEP89 quenched the two films, and PET-MAD relaxed them, and then, with every mass set to 25 u, melted the middle of the stack at 5000 K, held it at 3200 K for 4.5 ps, cooled it to 1400 K in 9 ps and then to 100 K, and relaxed it. r²SCAN at 500 eV (PAW, Γ point, dipole correction) then relaxed it for up to 12 steps, towards 0.12 eV/Å. Atoms tagged 0 stayed where the potentials put them, and those tagged 2 moved as one body. The undoped stacks' and crystalline oxides' values were calculated beforehand in the DFT code, with the same PAW files. A threshold shift is the vacuum step of a blank, which is the same stack with a layer of HfO₂, less this stack's.", "check_against_measurements": "This method missed its check: for six elements, differences between mean shifts were 0.32 V off, where 0.25 was allowed and predicting no change gives 0.44. That supports a large change's direction, and not its size. The other quantities are unchecked. No measured shift was compared for Ce. No measured shift was compared for Ge.", "limits": "There is no silicon channel, gate metal or fixed charge, and the layer was put at the interface by hand. The potentials have no explicit long-range electrostatics. PET-MAD's energies favour large dipoles more than r²SCAN's do, so it probably exaggerates differences between layers. The slab's free faces can set its gap. The melt's height is fixed by an assumed volume for each oxide, which the added thickness mostly repeats.", "note": "This is one small glass. Its step scatters from glass to glass by 0.6 to 1.2 V, depending on the layer, so only the mean of many is a prediction. A state's shares are as the DFT code divides it among the atoms, and another division would give other shares.", "zero_of_the_shifts": "The blank only adds HfO₂ to HfO₂, which should shift nothing, yet its vacuum step lies 0.26 ± 0.05 V from that of the stack with no layer, for an unknown cause. So the zero of these shifts is unsure by about that much, and those from the blank were mostly more negative than the measured ones.", "threshold_shift_of_all_cells_V": {"mean": -0.281, "standard_error": 0.07, "cells": 121, "mean_from_the_stack_with_no_layer": -0.006}, "r2SCAN": {"vacuum_step_hafnia_less_silica_eV": -1.397, "slab_gap_eV": 1.054, "highest_filled_state_shares": {"Si": 0.0, "O": 0.93, "Hf": 0.05, "Ge": 0.01, "Ce": 0.01}, "lowest_empty_state_shares": {"Si": 0.0, "O": 0.05, "Hf": 0.0, "Ge": 0.0, "Ce": 0.95}, "threshold_shift_V": -0.444, "largest_force_left_eV_per_angstrom": 0.07, "dopants": {"Ce": {"effective_coordination_number": 4.67, "oxygen_bond_angstrom": 2.26, "share_of_its_oxygens_on_Si": 0.33, "share_of_its_oxygens_on_Hf": 0.67}, "Ge": {"effective_coordination_number": 4.4, "oxygen_bond_angstrom": 1.787, "share_of_its_oxygens_on_Si": 0.17, "share_of_its_oxygens_on_Hf": 0.62}}, "Si_O_Si_bridges": 43, "oxygens_on_one_Si": 10, "O_O_bonds": 0}, "structure_from_the_learned_potentials": {"cell_angstrom": [10.5, 10.5, 29.0], "elements": "Si O O O O Si Si O O O Si O Si O O Si Si O Si Si O O O O O O O Si O O Si O O O O O O O Si O Si Si O O Si O Si O O O O Si O O O O Si O O O Si O O Si O O Si O O Si Si Si O O O O Hf O O Hf Hf O O O O O Hf O O O O O Hf O O O Hf O O O O O O Hf O O Hf Hf Hf O O O O O Hf O O Hf Hf Hf O O Hf O O Hf O O O O Hf Hf O O Hf O Hf O Hf Hf O Hf Hf O O Ge Ce O O O Ge O Ge O O Ge O O O O Ge O O O Ce O Ge O", "tags": "111110100100100011010101010011010011110010011010100100100001111001011011112111211211121112121122212211112122121221111112222221212122112222122222111111111111111111111111", "positions_angstrom": [[9.383, 2.47, 12.017], [6.834, 8.36, 12.035], [2.828, 8.972, 10.55], [6.659, 1.276, 15.419], [10.294, 3.728, 11.626], [1.683, 9.349, 5.777], [9.155, 6.903, 9.432], [3.358, 4.165, 8.373], [4.925, 0.256, 5.534], [8.483, 8.194, 10.054], [9.61, 0.079, 5.961], [5.833, 0.377, 8.001], [3.837, 0.867, 12.78], [0.012, 7.313, 8.653], [5.95, 8.423, 5.205], [5.747, 9.278, 8.271], [7.677, 1.525, 9.664], [4.769, 3.521, 11.659], [7.364, 8.308, 6.049], [4.953, 2.24, 10.718], [2.105, 6.207, 7.62], [0.924, 5.934, 12.422], [8.967, 1.576, 5.783], [10.342, 1.408, 12.769], [4.511, 8.769, 7.326], [5.318, 8.673, 9.714], [7.072, 8.589, 7.632], [4.584, 9.181, 5.732], [6.344, 2.381, 9.923], [2.51, 0.925, 11.804], [1.116, 0.447, 8.082], [5.047, 0.916, 11.683], [8.209, 4.13, 6.473], [3.106, 8.949, 5.054], [8.794, 9.889, 12.153], [4.11, 6.821, 16.19], [8.903, 1.863, 10.629], [5.461, 7.986, 14.337], [8.014, 2.541, 6.705], [8.266, 6.064, 8.374], [7.809, 9.229, 11.075], [0.682, 6.831, 7.249], [0.907, 7.991, 6.17], [0.856, 9.526, 12.208], [5.821, 7.397, 12.845], [1.533, 2.036, 8.067], [10.112, 10.308, 12.941], [8.243, 2.182, 8.277], [1.478, 5.054, 9.974], [2.145, 10.183, 7.089], [6.48, 2.259, 6.298], [1.842, 10.155, 11.042], [10.131, 0.107, 7.519], [10.202, 5.732, 6.593], [8.058, 2.698, 12.944], [7.892, 6.78, 5.88], [8.597, 5.654, 6.824], [3.987, 2.076, 7.107], [8.492, 9.428, 5.642], [9.534, 5.937, 10.646], [1.73, 5.255, 13.647], [3.661, 6.558, 9.685], [7.362, 10.436, 10.036], [5.31, 1.259, 6.738], [0.48, 10.253, 5.083], [3.718, 2.001, 9.672], [3.064, 2.584, 8.305], [1.092, 0.057, 9.661], [4.408, 7.618, 12.008], [2.675, 5.5, 8.94], [4.054, 7.936, 10.452], [0.337, 5.148, 11.128], [1.663, 6.166, 15.001], [0.293, 5.461, 20.277], [2.059, 9.286, 22.132], [0.236, 0.043, 17.456], [7.332, 9.432, 18.305], [4.214, 9.452, 16.281], [9.058, 9.286, 22.131], [2.781, 5.307, 16.506], [2.307, 1.65, 19.736], [3.809, 8.96, 23.945], [2.931, 0.915, 18.014], [1.348, 1.445, 15.386], [1.681, 5.997, 18.139], [2.055, 1.314, 21.931], [2.009, 6.991, 19.856], [7.278, 0.139, 20.336], [3.78, 5.422, 20.24], [5.558, 4.035, 22.131], [9.033, 3.17, 18.285], [9.059, 4.038, 22.134], [5.731, 1.44, 19.839], [9.253, 8.529, 18.44], [3.808, 1.267, 23.885], [0.307, 6.519, 23.896], [3.81, 10.399, 22.414], [7.252, 7.962, 19.855], [7.308, 6.518, 23.89], [2.059, 4.038, 22.129], [0.304, 0.195, 20.084], [5.606, 0.227, 18.236], [0.296, 8.023, 20.223], [3.809, 9.568, 18.433], [0.311, 3.708, 23.944], [7.362, 2.739, 20.124], [5.558, 7.814, 23.521], [0.307, 10.401, 22.415], [7.372, 4.22, 18.744], [7.307, 3.708, 23.946], [8.964, 5.63, 18.325], [0.307, 8.962, 23.944], [9.056, 1.314, 21.934], [3.842, 0.166, 20.278], [5.499, 6.912, 19.832], [3.994, 2.743, 20.184], [3.008, 3.784, 17.977], [9.074, 1.592, 19.651], [9.039, 6.95, 19.86], [9.058, 7.814, 23.522], [9.059, 6.566, 21.937], [3.81, 6.518, 23.893], [5.558, 2.563, 23.52], [5.556, 1.313, 21.934], [0.308, 1.268, 23.887], [0.188, 4.412, 18.49], [7.306, 8.959, 23.945], [1.606, 9.012, 15.538], [5.556, 6.561, 21.937], [0.876, 4.044, 16.583], [9.058, 2.563, 23.52], [2.057, 7.815, 23.525], [3.658, 9.966, 13.543], [7.323, 5.453, 20.324], [0.309, 5.153, 22.422], [5.559, 9.285, 22.129], [3.809, 5.152, 22.42], [7.309, 1.267, 23.892], [4.929, 4.235, 13.499], [7.309, 5.15, 22.419], [2.057, 6.566, 21.94], [2.058, 2.563, 23.517], [7.31, 10.401, 22.418], [3.808, 3.709, 23.945], [6.084, 5.828, 12.976], [0.279, 9.369, 18.83], [4.738, 1.961, 16.12], [5.661, 2.948, 18.24], [9.906, 10.062, 14.525], [6.404, 3.741, 14.911], [5.459, 8.143, 16.227], [1.136, 3.774, 13.921], [0.45, 2.941, 15.29], [3.921, 3.95, 15.529], [5.536, 5.376, 18.446], [4.309, 4.118, 19.051], [9.225, 2.704, 15.435], [3.291, 5.344, 13.282], [4.137, 2.04, 13.869], [7.121, 8.605, 16.464], [7.649, 2.536, 14.663], [8.372, 0.609, 18.164], [1.917, 8.727, 18.514], [5.374, 8.144, 18.157], [3.071, 8.192, 14.414], [3.787, 7.988, 20.008], [0.596, 10.394, 15.788], [0.607, 2.726, 19.569]]}, "structure_after_r2SCAN": {"cell_angstrom": [10.5, 10.5, 29.0], "elements": "Si O O O O Si Si O O O Si O Si O O Si Si O Si Si O O O O O O O Si O O Si O O O O O O O Si O Si Si O O Si O Si O O O O Si O O O O Si O O O Si O O Si O O Si O O Si Si Si O O O O Hf O O Hf Hf O O O O O Hf O O O O O Hf O O O Hf O O O O O O Hf O O Hf Hf Hf O O O O O Hf O O Hf Hf Hf O O Hf O O Hf O O O O Hf Hf O O Hf O Hf O Hf Hf O Hf Hf O O Ge Ce O O O Ge O Ge O O Ge O O O O Ge O O O Ce O Ge O", "tags": "111110100100100011010101010011010011110010011010100100100001111001011011112111211211121112121122212211112122121221111112222221212122112222122222111111111111111111111111", "positions_angstrom": [[9.445, 2.481, 11.984], [6.953, 8.258, 11.932], [2.855, 8.91, 10.638], [6.918, 1.232, 15.383], [10.35, 3.744, 11.622], [1.683, 9.349, 5.777], [9.167, 6.902, 9.431], [3.358, 4.165, 8.373], [4.925, 0.256, 5.534], [8.59, 8.262, 10.006], [9.61, 0.079, 5.961], [5.833, 0.377, 8.001], [3.953, 0.803, 12.747], [0.012, 7.313, 8.653], [5.95, 8.423, 5.205], [5.747, 9.278, 8.271], [7.709, 1.532, 9.663], [4.789, 3.472, 11.631], [7.364, 8.308, 6.049], [4.979, 2.209, 10.67], [2.105, 6.207, 7.62], [1.029, 5.945, 12.412], [8.967, 1.576, 5.783], [10.376, 1.416, 12.771], [4.511, 8.769, 7.326], [5.326, 8.674, 9.715], [7.072, 8.589, 7.632], [4.584, 9.181, 5.732], [6.374, 2.391, 9.902], [2.574, 0.872, 11.848], [1.116, 0.447, 8.082], [5.105, 0.865, 11.598], [8.209, 4.13, 6.473], [3.106, 8.949, 5.054], [8.782, 9.92, 12.206], [4.404, 6.723, 16.099], [8.958, 1.865, 10.606], [5.704, 7.918, 14.259], [8.014, 2.541, 6.705], [8.266, 6.064, 8.374], [7.887, 9.244, 11.054], [0.682, 6.831, 7.249], [0.907, 7.991, 6.17], [0.841, 9.528, 12.174], [5.977, 7.3, 12.766], [1.533, 2.036, 8.067], [10.14, 10.316, 12.95], [8.243, 2.182, 8.277], [1.476, 5.064, 9.96], [2.145, 10.183, 7.089], [6.48, 2.259, 6.298], [1.879, 10.13, 11.052], [10.131, 0.107, 7.519], [10.202, 5.732, 6.593], [8.12, 2.725, 12.906], [7.892, 6.78, 5.88], [8.597, 5.654, 6.824], [3.987, 2.076, 7.107], [8.492, 9.428, 5.642], [9.557, 5.97, 10.677], [1.882, 5.252, 13.597], [3.682, 6.539, 9.687], [7.395, 10.449, 10.043], [5.31, 1.259, 6.738], [0.48, 10.253, 5.083], [3.722, 1.98, 9.661], [3.064, 2.584, 8.305], [1.16, 0.034, 9.656], [4.528, 7.542, 11.995], [2.675, 5.5, 8.94], [4.094, 7.903, 10.464], [0.369, 5.175, 11.136], [1.878, 6.143, 14.969], [0.73, 5.427, 20.206], [2.502, 9.258, 22.041], [0.685, 0.038, 17.425], [7.755, 9.363, 18.15], [4.524, 9.362, 16.216], [9.501, 9.258, 22.04], [3.049, 5.243, 16.424], [2.753, 1.622, 19.644], [4.252, 8.932, 23.854], [3.433, 0.907, 17.905], [1.496, 1.424, 15.256], [2.064, 5.956, 18.074], [2.498, 1.286, 21.84], [2.43, 6.955, 19.785], [7.741, 0.118, 20.238], [4.207, 5.374, 20.139], [6.001, 4.007, 22.04], [9.468, 3.096, 18.242], [9.502, 4.01, 22.043], [6.155, 1.375, 19.748], [9.685, 8.466, 18.314], [4.251, 1.239, 23.794], [0.75, 6.492, 23.805], [4.253, 10.371, 22.323], [7.662, 7.922, 19.712], [7.752, 6.49, 23.799], [2.502, 4.01, 22.038], [0.72, 0.14, 20.01], [6.033, 0.109, 18.18], [0.707, 7.981, 20.139], [4.238, 9.488, 18.368], [0.754, 3.68, 23.853], [7.76, 2.692, 20.026], [6.001, 7.786, 23.43], [0.75, 10.373, 22.324], [7.801, 4.154, 18.662], [7.75, 3.68, 23.855], [9.393, 5.56, 18.258], [0.75, 8.934, 23.853], [9.499, 1.286, 21.843], [4.26, 0.13, 20.182], [5.925, 6.844, 19.735], [4.429, 2.711, 20.109], [3.371, 3.738, 17.924], [9.482, 1.506, 19.564], [9.453, 6.904, 19.765], [9.501, 7.786, 23.431], [9.502, 6.538, 21.846], [4.253, 6.49, 23.802], [6.001, 2.535, 23.429], [5.999, 1.285, 21.844], [0.751, 1.24, 23.796], [0.605, 4.341, 18.461], [7.75, 8.932, 23.854], [1.814, 9.008, 15.406], [5.999, 6.533, 21.846], [1.194, 3.973, 16.523], [9.501, 2.535, 23.429], [2.5, 7.787, 23.434], [3.845, 9.889, 13.487], [7.756, 5.421, 20.227], [0.752, 5.125, 22.331], [6.002, 9.257, 22.038], [4.252, 5.124, 22.329], [7.752, 1.239, 23.801], [5.051, 4.161, 13.456], [7.752, 5.122, 22.328], [2.5, 6.538, 21.849], [2.502, 2.535, 23.426], [7.753, 10.373, 22.327], [4.251, 3.681, 23.854], [6.227, 5.73, 12.908], [0.696, 9.318, 18.758], [4.983, 1.899, 16.088], [6.04, 2.862, 18.134], [10.016, 10.058, 14.547], [6.529, 3.678, 14.912], [5.77, 8.058, 16.126], [1.301, 3.768, 13.847], [0.636, 2.939, 15.219], [4.103, 3.856, 15.435], [5.972, 5.293, 18.361], [4.726, 4.063, 18.949], [9.396, 2.857, 15.378], [3.445, 5.322, 13.228], [4.334, 1.945, 13.846], [7.441, 8.539, 16.317], [7.831, 2.544, 14.633], [8.786, 0.542, 18.044], [2.34, 8.689, 18.445], [5.736, 8.018, 18.03], [3.316, 8.116, 14.383], [4.223, 7.944, 19.944], [0.801, 10.372, 15.721], [1.045, 2.67, 19.527]]}, "run_times": ["melt and quench of 2 cells with the learned potential PET-MAD, 64 runs (168 atoms): 2,099 to 6,248 s each on 4 vCPUs (AMD EPYC, Intel Xeon).", "r²SCAN relaxation, 127 runs (168 atoms): 336 to 10,335 s each on 16 vCPUs (AMD EPYC, Intel Xeon).", "HSE06 single point, 4 runs (168 atoms): 605 to 1,280 s each on 16 vCPUs (AMD EPYC, Intel Xeon)."]}